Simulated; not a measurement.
{"formula": "ScHfZrRh", "space_group": "P4mm", "property": "electric field gradients and quadrupole couplings", "method": {"name": "r²SCAN", "program": "dft", "known_error": "In our tests on 74 crystals, none a known magnet or with a U, 83 quadrupole couplings lay typically 10% from the measured ones, but small ones can be far off, and in four salts with nearly degenerate d orbitals Fe's Mössbauer splittings were mostly 1.6 to 3 times too large."}, "notes": ["The gradients are for atoms at rest. Vzz is the tensor's principal value of largest size. A coupling is the size of eQVzz/h, for the isotope's tabulated quadrupole moment Q (Stone, IAEA, INDC(NDS)-0833, 2021).", "Spin–orbit coupling is left out, which can move the gradients at and beside Hf. In our tests it moved some heavy elements' by next to nothing, and Bi's in Bi₂Se₃ by over half.", "The gradients are those of the magnetic state, whose order, uneven filling of the orbitals or slight distortion can give a site a gradient or an asymmetry that the structure's symmetry forbids. Where it makes a site's atoms differ, the largest is given. An NQR line leaves out the hyperfine field of that order, which would split it."], "caution": "Some of these results are doubtful; see the notes after them.", "values": {"sites": {"Sc": {"Vzz_1e21_V_per_m2": 0.31, "asymmetry": 0.0, "Vzz_axis": "along c", "isotope": "45Sc", "quadrupole_coupling_size_MHz": 1.67, "highest_NQR_line_MHz": 0.359}, "Hf": {"Vzz_1e21_V_per_m2": 3.36, "asymmetry": 0.0, "isotope": "177Hf", "quadrupole_coupling_size_MHz": 274, "highest_NQR_line_MHz": 58.7}, "Zr": {"Vzz_1e21_V_per_m2": 4.09, "asymmetry": 0.0, "isotope": "91Zr", "quadrupole_coupling_size_MHz": 17.4, "highest_NQR_line_MHz": 5.22}, "Rh": {"Vzz_1e21_V_per_m2": -1.23, "asymmetry": 0.0}}}, "structure": {"cell": {"a": 3.265, "c": 7.559}, "sites": [["Sc", "1a", 0, 0, 0], ["Hf", "1a", 0, 0, 0.42], ["Zr", "1b", 0.5, 0.5, 0.6943], ["Rh", "1b", 0.5, 0.5, 0.2107]], "relaxed_in": "r²SCAN", "starting_structure": "a calculated one from the Alexandria database"}, "ground_state": {"method": "r²SCAN", "program": "dft", "energy_above_hull_meV_per_atom": 64, "magnetic_order": "ferromagnetic", "kind_of_order_is_decided_in_this_method": false}, "notes_on_the_results": {"notes": ["At Hf, Zr and Rh, a coarser mesh of k-points may change the gradient by up to a quarter, or by 0.04 × 10²¹ V/m² where it is small.", "The remaining notes are on the crystal's structure and ground state.", "The magnetic order is undecided, since the lowest states are too close to rank with confidence. DFT often gives a metal weak moments that the real one lacks, so this one's may not be real."]}, "run_times": {"this_property": ["r²SCAN single point with electric field gradients, 2 runs (4 atoms, spin-polarised): 54 s (4,732 k-points) and 2.3 min (12,500 k-points) on 16 vCPUs (AMD EPYC)."]}}